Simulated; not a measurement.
{"formula": "Mg2Pt5CuB2", "space_group": "P4/mbm", "property": "optical response and colour of a metal", "method": {"name": "r²SCAN", "program": "dft", "known_error": "In our tests on 21 metals, its reflectance near 633 nm missed the measured one by 4 percentage points in the median, but by 19 to 28 in copper, TiN and AuAl₂, and in an earlier test by 38 in VN."}, "notes": ["The spectrum is that of independent particles, without local fields or spin–orbit coupling. The free electrons' damping isn't calculated, but taken as 0.1 eV. The transitions between bands are smeared by 0.1 eV, and their lifetimes, which would smooth peaks and dips, are left out.", "A reflectance is a flat surface's at normal incidence, and the colour is that of its mirror reflection in daylight. They and ε are means over polarisations. The film is free-standing and has that mean ε, and the sunlight is AM1.5G. The sphere is far smaller than the wavelength, and a value for a range is a mean over photon energy.", "The lowest plasmon is taken as the first energy at which ε₁ rises through zero with an ε₂ under 2, or under 5 if that zero is sharp. The strongest peak of energy loss can lie far higher. Over 8 eV ε₁ often grazes zero, so the plasmon can be many eV wide, and another zero could have counted. Its energy hasn't been tested against measurement."], "structure": {"cell": {"a": 9.127, "c": 3.194}, "sites": [["Mg", "4g", 0.1747, 0.6747, 0], ["Pt", "2c", 0, 0.5, 0.5], ["Pt", "8j", 0.0732, 0.212, 0.5], ["Cu", "2a", 0, 0, 0], ["B", "4g", 0.3708, 0.8708, 0]], "relaxed_in": "r²SCAN", "starting_structure": "a calculated one from the Alexandria database"}, "values": {"unscreened_plasma_energy_of_free_electrons_eV": 4.12, "least_unscreened_plasma_energy_over_polarisations_eV": 2.63, "polarisation_of_plasmon_and_onset": "along c", "lowest_plasmon_eV": 15.56, "interband_onset_eV": null, "reflectance_percent": {"450 nm": 49, "550 nm": 56, "633 nm": 58, "650 nm": 58}, "permittivity_at_633_nm": {"ε1": -2.2, "ε2": 20}, "interband_ε2": {"0.5 eV": 76, "0.75 eV": 51, "1 eV": 43, "1.25 eV": 34, "1.5 eV": 23, "2 eV": 20, "3 eV": 13, "5 eV": 6.1}, "plasmonic_quality_−ε1/ε2_at_633_nm": 0.11, "colour_CIELAB": {"L*": 80, "a*": -1, "b*": 7, "C*": 7}, "sunlight_absorbed_by_an_opaque_piece_percent": 39, "daylight_through_a_10_nm_film_percent": 25, "width_of_hyperbolic_range_eV": 0.0, "absorption_of_a_small_sphere_in_water_um2_per_um3": {"400 to 700 nm": 17, "700 to 1350 nm": 4.5}, "mean_interband_ε2_from_800_to_2500_nm": 43}, "ground_state": {"method": "r²SCAN", "program": "dft", "energy_above_hull_meV_per_atom": 22, "magnetic_order": "none"}, "notes_on_the_results": {"notes": ["The free electrons' plasma energy is 4.12 eV (2.6 across c and 6.1 along c). The plasmon is given for light polarised along c, where the crystal conducts best. That polarisation's ε₁ first rises through zero at 4.03 eV, but with an ε₂ of 7.3 that is too damped to count as a plasmon. The lowest zero that is sharp, or has little loss, is the plasmon at 15.56 eV.", "For light polarised along c, the ε₂ of the transitions between bands is already over 1 at 0.3 eV, the lowest energy that is looked at, so no onset is given. A clear window, in which it stays under 1 just above the plasmon, is looked for only where the plasmon lies under 5 eV.", "At 633 nm, by axis, ε is 2.4 + 22i across c and −11 + 16i along c. Depending on the polarisation, it reflects 53% across c and 67% along c, a contrast of 14 points.", "The absorption of a small sphere of it in water has no strong, clear peak between 0.5 and 5 eV, but rises to 69 μm² per μm³ by 5 eV. The sphere's plasmon needs ε₁ near −3.5 and a small ε₂.", "From 5.81 eV to 6.71 eV, ε₁ is negative for one polarisation and positive for another, and that is the widest of several such stretches. But to count as hyperbolic it has to be larger in size than ε₂ in both, and no such range is 0.05 eV wide. Within that stretch it comes nearest at 6.09 eV, where ε is 0.65 + 5.7i across c and −0.53 + 5.0i along c."]}, "run_times": {"this_property": ["r²SCAN single point with independent-particle optics (20 atoms, 224 k-points, 112-point k-mesh for the optics, 273 bands, k·p interpolation between the k-points): 7.7 min on 4 vCPUs (Intel Xeon)."]}}